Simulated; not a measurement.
{"formula": "Sr2Mg3ZnGe4", "space_group": "P-4m2", "property": "electric field gradients and quadrupole couplings", "method": {"name": "r²SCAN", "program": "dft", "known_error": "In our tests on 74 crystals, 83 quadrupole couplings of various elements lay typically 10% from the measured ones, and within 25% four times in five, though small ones can be far off."}, "notes": ["The gradients are for atoms at rest. Vzz is the tensor's principal value of largest size. A coupling is the size of eQVzz/h, for the isotope's tabulated quadrupole moment Q (Stone, IAEA, INDC(NDS)-0833, 2021). A site's number counts its element's sites in the structure's order."], "caution": "Some of these results are doubtful; see the notes after them.", "structure": {"cell": {"a": 4.482, "c": 11.214}, "sites": [["Sr", "2g", 0, 0.5, 0.2474], ["Mg", "1a", 0, 0, 0], ["Mg", "2g", 0, 0.5, 0.6337], ["Zn", "1b", 0.5, 0.5, 0], ["Ge", "1c", 0.5, 0.5, 0.5], ["Ge", "1d", 0, 0, 0.5], ["Ge", "2g", 0, 0.5, 0.8668]], "relaxed_in": "r²SCAN", "starting_structure": "a calculated one from the Alexandria database"}, "values": {"sites": {"Sr": {"Vzz_1e21_V_per_m2": 2.09, "asymmetry": 0.39, "isotope": "87Sr", "quadrupole_coupling_size_MHz": 15.4, "highest_NQR_line_MHz": 2.54}, "Mg1": {"Vzz_1e21_V_per_m2": -0.43, "asymmetry": 0.0, "isotope": "25Mg", "quadrupole_coupling_size_MHz": 2.09, "highest_NQR_line_MHz": 0.628}, "Mg2": {"Vzz_1e21_V_per_m2": -1.09, "asymmetry": 0.04, "isotope": "25Mg", "quadrupole_coupling_size_MHz": 5.26, "highest_NQR_line_MHz": 1.58}, "Zn": {"Vzz_1e21_V_per_m2": -0.14, "asymmetry": 0.0, "Vzz_axis": "along c", "isotope": "67Zn", "quadrupole_coupling_size_MHz": 0.403, "highest_NQR_line_MHz": 0.121}, "Ge1": {"Vzz_1e21_V_per_m2": -15.6, "asymmetry": 0.0, "isotope": "73Ge", "quadrupole_coupling_size_MHz": 73.9, "highest_NQR_line_MHz": 12.3}, "Ge2": {"Vzz_1e21_V_per_m2": -16.5, "asymmetry": 0.0, "isotope": "73Ge", "quadrupole_coupling_size_MHz": 78.3, "highest_NQR_line_MHz": 13.0}, "Ge3": {"Vzz_1e21_V_per_m2": 6.16, "asymmetry": 0.53, "isotope": "73Ge", "quadrupole_coupling_size_MHz": 29.2, "highest_NQR_line_MHz": 4.75}}}, "ground_state": {"method": "r²SCAN", "program": "dft", "energy_above_hull_meV_per_atom": 73, "magnetic_order": "none"}, "notes_on_the_results": {"notes": ["At Zn, a coarser mesh of k-points changes the gradient by 16%.", "At Sr, Mg1, Mg2, Ge1, Ge2 and Ge3, a coarser mesh of k-points may change the gradient by up to a quarter, or by 0.04 × 10²¹ V/m² where it is small."]}, "run_times": {"this_property": ["r²SCAN single point with electric field gradients (10 atoms, 1,690 k-points): 22 s on 16 vCPUs (AMD EPYC).", "r²SCAN single point with electric field gradients (10 atoms, 784 k-points): 42 s on 4 vCPUs (AMD EPYC).", "Together these used 8.7 vCPU-minutes."]}}